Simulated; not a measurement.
{"formula": "Ca4In2O", "space_group": "I4_1/amd", "property": "vacancy", "of": {"defect": "Ca vacancy", "site": ["Ca", "8e", 0, 0.25, 0.1254], "charge": 0}, "method": {"name": "r²SCAN supercell, relaxed in a fixed cell", "program": "dft", "known_error": "In 25 pure metals the vacancy's energy was 0.3 eV from the measured one on average and up to 1.1 eV off; no alloy or metallic compound was checked, and of magnetic compounds only two oxides, whose O vacancies were 0.3 and 0.9 eV too high."}, "notes": ["It is in a supercell of 56 atoms that repeats every 9.8 Å.", "Its cell was run without spin, so no moment was looked for.", "In the compound the chemical potential of Ca is at most its element's, and wherever it is lower, the vacancy costs less by as much.", "An element's sites are numbered in the order in which the structure lists them."], "caution": "The crystal's structure or ground state is in some doubt; see the notes after the results.", "structure": {"origin_choice": 2, "cell": {"a": 4.921, "c": 27.595}, "sites": [["Ca", "8e", 0, 0.25, 0.1254], ["Ca", "8e", 0, 0.25, 0.7902], ["In", "8e", 0, 0.25, 0.2881], ["O", "4a", 0, 0.75, 0.125]], "relaxed_in": "r²SCAN", "starting_structure": "a calculated one, made by putting other elements into a structure from the Materials Project or the Crystallography Open Database and relaxing it with the learned potential PET-OMat"}, "values": {"formation_energy_with_its_atom_put_in_its_element_eV": 0.62, "the_same_with_no_atom_moved_eV": 1.52, "element_as": "fcc Ca (space group Fm-3m)", "change_of_net_moment_muB": null}, "ground_state": {"method": "r²SCAN", "program": "dft", "energy_above_hull_meV_per_atom": 24, "magnetic_order": "none"}, "notes_on_the_results": {"notes": ["Of the sites that DFT relaxed, the cheapest is Ca1.", "Relaxing moves the nearest atoms: 2 O by 0.18 Å outwards.", "A learned potential (PET-OMat) gave DFT its first guesses, and found no other low minimum by pushing the atoms around this vacancy. Also relaxed: Ca2, 0.19 eV higher (its largest move is Ca's 0.35 Å). That comparison is only on the relaxation's coarser k-points.", "The remaining notes are on the crystal's structure and ground state.", "The ground state's bands, in r²SCAN, touch or overlap only slightly, and that functional can close a real gap."]}, "run_times": {"this_property": ["The learned potential PET-OMat, relaxations of a supercell with a vacancy (55 atoms, 2 defect positions): 27 s on 16 vCPUs (AMD EPYC).", "r²SCAN relaxation in a fixed cell, 4 runs (12 k-points): from 45 s (55 atoms, 4 steps) to 57 s (56 atoms, 5 steps) on 16 vCPUs (AMD EPYC), summing to 3.4 min.", "r²SCAN single point, 4 runs: from 24 s (14 atoms, 588 k-points) to 5.0 min (55 atoms, 147 k-points) on 16 vCPUs (AMD EPYC), summing to 6.4 min.", "r²SCAN single point (14 atoms, 48 k-points): 12 s on 4 vCPUs (AMD EPYC).", "Together these used 2.7 vCPU-hours.", "Its runs, timed or not, include those on the perfect crystal, but not any shared ones behind its element's energy."]}}